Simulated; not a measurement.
{"formula": "Sc2ZnSn2", "space_group": "P4/mbm", "property": "Bader charges", "method": {"name": "r²SCAN, with Bader's analysis of the density", "program": "our DFT code", "known_error": "In our tests on over 100 crystals, our DFT code's and VASP's mean charges of an element differed by 0.01 e in the median, and by about 0.3 e at most, in perchlorates, where our DFT code's match a calculation with all the electrons."}, "notes": ["A Bader charge is not an oxidation state: in a salt it's usually smaller, and in an alloy it also counts how the atoms share the space.", "Our own script averages the atoms' charges, and gives any maximum of the density on a bond between two like atoms of a non-metal or metalloid to those atoms.", "Electrons between the atoms, as in an electride, count as an atom's unless the density has a maximum there.", "The values leave out spin–orbit coupling."], "values": {"mean_charges_e": {"Sc": 1.43, "Zn": -0.31, "Sn": -1.28}, "mean_basin_volumes_Å3": {"Sc": 13.3, "Zn": 21.8, "Sn": 30.7}}, "structure": {"cell": {"a": 7.135, "c": 4.321}, "sites": [["Sc", "4g", 0.1697, 0.6697, 0], ["Zn", "2b", 0, 0, 0.5], ["Sn", "4h", 0.3608, 0.8608, 0.5]], "relaxed_in": "r²SCAN", "starting_structure": "a calculated one from the Alexandria database"}, "ground_state": {"method": "r²SCAN", "program": "our DFT code", "energy_above_hull_meV_per_atom": 129, "magnetic_order": "none"}, "run_times": {"this_property": ["Our DFT code, r²SCAN single point with Bader charges (10 atoms, 400 k-points): 29 s on 4 vCPUs (Intel Xeon)."]}}